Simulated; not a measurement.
{"formula": "Mn9Fe2N8", "space_group": "C2/m", "property": "relaxed structure and formation energy", "method": {"name": "r²SCAN", "program": "dft", "known_error": "On magnetic metals in our tests, it missed measured formation enthalpies by 0.08 eV per atom and volumes by 2% on average. Its competing phases and elements may have used any of our builds. Put on one zero, their energies agreed within 0.13 meV per atom in nine of ten, but about one magnetic run in fifty ended in another state."}, "notes": ["The hull is built from a list of measured and predicted phases of these elements, in the same method. Most of those were relaxed by a learned potential and then loosely by DFT, which in a few left the potential's cell as it was.", "In our tests the cohesive energies of 22 transition metals missed by 0.4 eV per atom on average, and a compound carries its elements' errors in proportion.", "The states at the Fermi level are averaged over about 0.1 eV.", "A label such as Mn1 counts that element's sites, in the structure's order.", "Our list of phases has no other structure of this formula, so none was compared.", "The relaxed crystal is itself among the listed phases, one from the Materials Project.", "r²SCAN can give a metal moments that are too large, or that the real one lacks, and can choose the wrong order.", "r²SCAN's large moments on Mn made several metals' volumes over 5% too large in our tests.", "r²SCAN puts the magnetic metals Cr, Fe and Co too low in energy beside many of their compounds, so this crystal's energy above the hull may be too high."], "values": {"formation_energy_eV_per_atom": -0.466, "energy_above_hull_meV_per_atom": 59, "cohesive_energy_eV_per_atom": 4.5, "band_gap_eV": 0.0, "states_at_fermi_level_per_eV_per_atom": 0.26, "unenhanced_sommerfeld_coefficient_mJ_per_K2_per_mol_of_atoms": 0.62, "density_g_per_cm3": 6.26, "volume_Å3_per_atom": 10.02, "magnetic_order": "antiferromagnetic", "kind_of_order_is_decided_in_this_method": true, "net_moment_μB_per_formula_unit": 0.0, "dimensions_of_bonding": 3, "is_polar": false, "nearest_neighbours_Å": {"Fe–N": 1.96, "Mn–N": 1.98}, "neighbours": {"Mn1": "4 N (2 at 2.01 and 2 at 2.05 Å) and 12 Mn at 2.82 to 3.05 Å", "Mn2": "5 N at 2.04 to 2.16 Å, 9 Mn at 2.84 to 3.02 Å and 3 Fe (2 at 2.84 and 1 at 2.90 Å)", "Mn3": "5 N (2 at 2.01, 1 at 2.02 and 2 at 2.08 Å), 3 Fe (1 at 2.71 and 2 at 2.87 Å) and 9 Mn at 2.82 to 2.92 Å", "Mn4": "4 N (1 at 1.98, 1 at 2.05 and 2 at 2.09 Å), 3 Fe (2 at 2.75 and 1 at 2.85 Å) and 9 Mn at 2.83 to 3.09 Å", "Mn5": "5 N (2 at 2.07, 2 at 2.08 and 1 at 2.12 Å), 1 Fe at 2.80 Å and 10 Mn at 2.84 to 2.99 Å", "Fe": "3 N (1 at 1.96, 1 at 1.97 and 1 at 1.98 Å) and 10 Mn at 2.71 to 2.90 Å", "N1": "6 Mn at 2.01 to 2.16 Å", "N2, N3 and N4": "1 Fe at 1.96 to 1.98 Å and 5 Mn at 1.98 to 2.12 Å"}, "shortest_distances_of_other_pairs_Å": {"Fe–Fe": 3.14}, "lowest_mixture_of_other_formulas": [{"formula": "MnN", "space_group": "Fm-3m", "share_of_atoms": 0.632, "formation_energy_eV_per_atom": -0.587, "structure_is_from": "the Materials Project"}, {"formula": "Mn3N2", "space_group": "I4/mmm", "share_of_atoms": 0.263, "formation_energy_eV_per_atom": -0.585, "structure_is_from": "the Materials Project"}, {"formula": "Fe", "share_of_atoms": 0.105}], "energy_above_that_mixture_meV_per_atom": 59}, "structure": {"cell": {"a": 14.642, "b": 4.161, "c": 6.494, "beta": 105.73}, "sites": [["Mn", "2a", 0, 0, 0], ["Mn", "4i", 0.0986, 0, 0.4694], ["Mn", "4i", 0.1801, 0, 0.919], ["Mn", "4i", 0.3511, 0, 0.7943], ["Mn", "4i", 0.4553, 0, 0.277], ["Fe", "4i", 0.2737, 0, 0.341], ["N", "4i", 0.0452, 0, 0.7345], ["N", "4i", 0.1367, 0, 0.1893], ["N", "4i", 0.3179, 0, 0.0809], ["N", "4i", 0.4011, 0, 0.5403]], "relaxed_in": "r²SCAN", "before_relaxation": {"source": "a calculated one from the Materials Project", "space_group": "C2/m", "cell": {"a": 14.345, "b": 4.082, "c": 6.494, "beta": 107.39}, "sites": [["Mn", "2a", 0, 0, 0], ["Mn", "4i", 0.0981, 0, 0.4713], ["Mn", "4i", 0.1792, 0, 0.9243], ["Mn", "4i", 0.3562, 0, 0.7911], ["Mn", "4i", 0.4568, 0, 0.2767], ["Fe", "4i", 0.2797, 0, 0.3191], ["N", "4i", 0.0437, 0, 0.7339], ["N", "4i", 0.1418, 0, 0.204], ["N", "4i", 0.3221, 0, 0.0707], ["N", "4i", 0.4009, 0, 0.5362]]}}, "notes_on_the_results": {"notes": ["DFT reaches this structure both by itself and after a learned potential has taken the relaxation's first steps. No distortion of lower symmetry was looked for, except any that an order of spins or orbitals brings, so the crystal may be unstable against one.", "Through its 4 to 5 N, each Mn shares edges with 4 to 8 Mn and 0 to 1 Fe, and corners with 6 to 10 Mn (Mn–N–Mn 88 to 179°) and 1 to 4 Fe. Through its 3 N, Fe shares edges with 2 Mn, and corners with 11 Mn.", "The formation energy is relative to antiferromagnetic δ-Mn (lower in r²SCAN than its usual form), ferromagnetic bcc Fe and N₂ molecules.", "Its electrons could fill whole bands, but these overlap the next by at least 0.99 eV."]}, "run_times": {"relaxation_and_ground_state": ["The learned potential PET-OMat, first guess at the structure, which DFT may not use (19 atoms): 8 s on 4 vCPUs (AMD EPYC).", "r²SCAN single point, 2 runs (19 atoms, spin-polarised): 30 s (60 k-points) and 32 s (72 k-points) on 4 vCPUs (Intel Xeon).", "r²SCAN single point, 89 runs (spin-polarised): from 9 s to 78 s (both of those: 19 atoms, 240 k-points, light settings) on 16 vCPUs, summing to 30 min.", "r²SCAN relaxation, 5 runs (spin-polarised): from 21 s (19 atoms, 100 k-points, 7 steps) to 2.2 min (19 atoms, 225 k-points, 14 steps) on 16 vCPUs, summing to 4.8 min.", "r²SCAN single point with band energies (38 atoms, 225 k-points, bands at 180 k-points, spin-polarised): 1.7 min on 16 vCPUs (AMD EPYC).", "Together these used 9.9 vCPU-hours."]}}